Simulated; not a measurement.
{"formula": "MoRu3", "space_group": "P-6m2", "property": "Mössbauer parameters", "of": {"nucleus": "99Ru"}, "method": {"name": "r²SCAN", "program": "dft", "known_error": "In our tests its isomer shifts missed 11 measured ones by 0.06 mm/s on average, of a range of 1.9."}, "notes": ["The parameters are for atoms at rest. Velocities are for the γ ray of 89.4 keV. The coupling is eQVzz, for the excited level's tabulated quadrupole moment Q of +231 mb (Stone, IAEA, INDC(NDS)-0833, 2021). A site's number counts its element's sites in the structure's order.", "The isomer shift is against Ru metal, from the density at the nucleus by a straight line that is fitted to the measured shifts of 11 sites. Four of those are complex ions, which we calculated in salts of our own choice. We haven't compared this nucleus's calculated couplings with measured ones."], "caution": "The crystal's structure or ground state is in some doubt; see the notes after the results.", "structure": {"cell": {"a": 2.729, "c": 8.698}, "sites": [["Mo", "1a", 0, 0, 0], ["Ru", "1b", 0, 0, 0.5], ["Ru", "2h", "1/3", "2/3", 0.2559]], "relaxed_in": "r²SCAN", "starting_structure": "an ordered model of a disordered alloy, made by putting other elements into a structure from the Materials Project or the Crystallography Open Database and relaxing it with the learned potential PET-OMat"}, "values": {"sites": {"Ru1": {"isomer_shift_mm_per_s": 0.02, "quadrupole_coupling_mm_per_s": -0.24, "Vzz_1e21_V_per_m2": -3.06, "asymmetry": 0, "Vzz_axis": "along c"}, "Ru2": {"isomer_shift_mm_per_s": 0.03, "quadrupole_coupling_mm_per_s": -0.15, "Vzz_1e21_V_per_m2": -1.96, "asymmetry": 0, "Vzz_axis": "along c"}}, "mean_isomer_shift_mm_per_s": 0.03}, "ground_state": {"method": "r²SCAN", "program": "dft", "energy_above_hull_meV_per_atom": 108, "magnetic_order": "none"}, "notes_on_the_results": {"notes": ["By Löwdin's projections, Ru1's d orbitals hold 7.19 electrons, and dxy + dx²−y² − (dxz + dyz)/2 − dz² is −0.01, with z along the axis of Vzz; Ru2's d orbitals hold 7.20 electrons, and dxy + dx²−y² − (dxz + dyz)/2 − dz² is −0.03, with z along the axis of Vzz. These counts move charge from anions to cations, so they compare only between sites with like neighbours, and to about 0.03 electron. A positive imbalance makes Vzz more positive, but uneven p orbitals, which aren't counted, often outweigh it.", "The remaining notes are on the crystal's structure and ground state.", "The crystal lies 108 meV per atom above another structure of this formula, one from the Materials Project in space group P6_3/mmc."]}, "run_times": {"this_property": ["r²SCAN single point with electric field gradients (4 atoms, 21,853 k-points): 18 s on 16 vCPUs (AMD EPYC).", "r²SCAN single point with electric field gradients (4 atoms, 9,000 k-points): 26 s on 4 vCPUs (AMD EPYC).", "r²SCAN single point (4 atoms, 4,608 k-points): 22 s on 4 vCPUs (AMD EPYC).", "Together these used 8.0 vCPU-minutes."]}}